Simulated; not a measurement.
{"formula": "W3MoSe8", "space_group": "P-6m2", "property": "Bader charges", "method": {"name": "r²SCAN+rVV10, with Bader's analysis of the density", "program": "our DFT code", "known_error": "In our tests on over 100 crystals, our DFT code's and VASP's mean charges of an element differed by 0.01 e in the median, and by about 0.3 e at most, in perchlorates, where our DFT code's match a calculation with all the electrons."}, "notes": ["Sites are numbered by element in the order of the structure's list, and are given only where an element's atoms differ by 0.05 e or more.", "A Bader charge is not an oxidation state: in a salt it's usually smaller, and in an alloy it also counts how the atoms share the space.", "Our own script averages the atoms' charges, and gives any maximum of the density on a bond between two like atoms of a non-metal or metalloid to those atoms.", "The values leave out spin–orbit coupling."], "caution": "The crystal's structure or ground state is in some doubt; see the notes after the results.", "values": {"mean_charges_e": {"W": 1.17, "Mo": 1.06, "Se": -0.57}, "charges_of_unlike_sites_e": {"Se1": -0.59, "Se2": -0.58, "Se3": -0.59, "Se4": -0.53}, "mean_basin_volumes_Å3": {"W": 14.2, "Mo": 13.8, "Se": 23.9}}, "structure": {"cell": {"a": 3.301, "c": 26.271}, "sites": [["W", "1a", 0, 0, 0], ["W", "2h", "1/3", "2/3", 0.2502], ["Mo", "1b", 0, 0, 0.5], ["Se", "2g", 0, 0, 0.1869], ["Se", "2g", 0, 0, 0.3136], ["Se", "2h", "1/3", "2/3", 0.0634], ["Se", "2h", "1/3", "2/3", 0.4369]], "relaxed_in": "r²SCAN+rVV10", "starting_structure": "an ordered model of a disordered alloy, made by putting other elements into a structure from the Materials Project or the Crystallography Open Database and relaxing it with the learned potential PET-OMat"}, "ground_state": {"method": "r²SCAN+rVV10", "program": "our DFT code", "energy_above_hull_meV_per_atom": 1, "magnetic_order": "none"}, "notes_on_the_results": {"notes": ["The remaining notes are on the crystal's structure and ground state.", "At its size, the gap in r²SCAN+rVV10 is typically 20 to 40% too narrow, by our tests, and can be under half the real one."]}, "run_times": {"this_property": ["Our DFT code, r²SCAN+rVV10 single point with Bader charges (12 atoms, 242 k-points): 50 s on 4 vCPUs (AMD EPYC)."]}}